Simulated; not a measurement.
{"step": "Ru(Me-amd)2(CO)2* → Ru(Me-amd)(CO)2* + Me-amd*", "covered_by": "CH3*, 10 in the cell, or 5.9 a nm²", "abbreviations": {"Me-amd": "N,N'-dimethylacetamidinate, C4H9N2"}, "face": "Ru(10-15)", "about": "Part of a network of reactions for the thermal atomic layer deposition of Ru on itself. The slab was cut from the crystal at rev-vdW-DF2's lattice (a = 2.711, c = 4.276 Å), and is 7.2 Å thick, with its lowest 50% of atoms held. It has narrow (0001) terraces, between steps of both close-packed sorts. In rev-vdW-DF2's tests of this slab with Cl, CO and an adatom, a finer k-mesh than the energies' moved an energy of adsorption by up to 0.01 eV (0.6%), a wider cell (where the site was the same) by 0.01 eV (0.6%), and more held layers by 0.13 eV (7.0%), where the percentages are of those energies' mean size.", "method": "Plane-wave PAW DFT in our DFT code. rev-vdW-DF2 made the structures and vibrations, from starts that learned potentials proposed, and r²SCAN+rVV10, optB88-vdW and RPBE are single points on those structures. optB88-vdW is close kin to rev-vdW-DF2, so their agreement shows little. RPBE has no dispersion, so it binds large fragments too weakly, to the slab and to each other. A star marks what is adsorbed. Energies are electronic, with no zero-point energy unless they say so. PET-MAD ran with D3 dispersion. The slab is Ru100, with its lowest 50 atoms held, in a cell of 1.69 nm² by 25 Å, with a dipole correction. Its k-mesh is 2×2 shifted for structures and 2×2 shifted for energies, which are extrapolated from a Gaussian smearing of 0.2 eV. Each energy had a search for lower electronic states. rev-vdW-DF2's also tested for a magnet, and the other methods have spin only where it found one. In a bond or a structure the slab's atoms are marked (s) and the layer's (l), and z is from the slab's highest atom under the layer alone. Atoms count as bonded within 1.22 times the sum of their covalent radii plus 0.1 Å, and hollows of different stacking aren't told apart. Wavenumbers are with the slab held still, so by the reduced mass the stretch of a bond to one of its atoms is too low, by up to about half where that atom is much the lighter. The layer is held still too, so the stretch of a heavy atom's bond to one of its light atoms can be several times too low. The layer's copies are spectators, and whatever the equation names is added to them. Every structure has that same count, which stay whole on the slab but are arranged anew, and its energy is taken against the layer alone, as its own search arranged it, which needn't be the lowest way. What is added can squeeze the spectators into the rest of a small cell, which can cost more than on a wide face at this coverage. Only a metal atom that is added, bare or in a complex, may bond to spectators, and not if one of its ligands is their like. Any other bond to one counts as another species, and so as another step. Whether such a layer would form, or last at a process's temperature, isn't tested here. Each reactant and product is at its lowest found, in a cell of its own with the whole layer. But Ru(Me-amd)2(CO)2* was sought by landing the free molecule, so a lower form may lie behind a barrier. A path may pass through such a form, and the values still count from the given one.", "the_layer_alone_in_rev-vdW-DF2": {"copies_by_their_bonds": {"C to 2 Ru": 4, "C to 3 Ru": 4, "C to 2 Ru; H to 1 Ru": 1, "C to 1 Ru": 1}}, "search": "The learned potential PET-MAD began 32 scans, tried tops in 64 further arrangements of the spectators, and refined the lowest. DFT tried 3 of its lowest paths, and a lower one may exist. Moves between sites, of the spectators too, are taken to be faster than the step.", "known_errors": ["Against 15 barriers of small molecules on Ru, Rh, Ir and NiAl, derived from measurements (three are those of functionals that match molecular beams, one of them RPBE), the mean absolute error was 0.41 eV (46% of the mean size) in rev-vdW-DF2, 0.50 (55%) in r²SCAN+rVV10, 0.35 (39%) in optB88-vdW and 0.16 (18%) in RPBE. On average rev-vdW-DF2 put the 7 from the gas 0.56 eV (77%) too low, the 5 splittings on the surface 0.29 eV (31%) too low and the 3 recombinations 0.28 eV (22%) too high. In rev-vdW-DF2, 29 differences between them of over 0.2 eV (0.87 on average) were 58% off, and 86% had the right sign. So rev-vdW-DF2 missed our pass mark (0.2 eV and 25%, with differences under 50% off and 85% right in sign). RPBE met it. Trends between faces are barely tested. No measured case had a halogen, a precursor or a large ligand, or was on Mo or a silicide.", "In all 26 whole reactions that were checked against tabulated enthalpies (of metal halides, carbonyls and RuO₄), all four methods put the way from the gaseous precursor to the film too far uphill, by a mean 1.6 to 1.9 eV a molecule (47% to 57% of the mean size). Their spread doesn't show this error, and how it's shared among the steps is unknown.", "That check is of clean faces. Among spectators only two values were checked, water's binding among O on Ru and CO's barrier to burning among O on Rh (with 0.44 of a layer, against the measured 0.5), and the mean absolute error was 0.18 eV (20% of the mean size) in rev-vdW-DF2, 0.33 (37%) in r²SCAN+rVV10, 0.18 (21%) in optB88-vdW and 0.27 (30%) in RPBE. These are too few for a pass.", "A lower arrangement may exist. A fragment that is no step's reactant has seldom had such a start.", "Of 161 random states and tops on covered faces, a search twice as long from another seed found one lower by over 0.1 eV for 29 (18%), by 1.12 eV at most, and only a higher one for 25. It found one for 1 of the 2 that had none.", "In 14 random cases with no spin in the narrower cells, VASP's r²SCAN+rVV10 gave the saddles' heights over their two ends within 0.008 eV of this program's on average (1.0% of their mean size), and 0.04 eV at worst."], "outcome": "The top is a saddle that was converged on DFT's forces, with a negative curvature along its mode. DFT relaxations from its two sides gave the structures before and after it. Those could stop at 0.05 eV/Å, so either may be a shelf and no true minimum.", "top_above_the_reactants_eV": {"covered": {"rev-vdW-DF2": 0.12, "r²SCAN+rVV10": 0.1, "optB88-vdW": 0.13, "RPBE": -0.05, "range": "0.18 eV, of values near zero (0.03 eV without RPBE)"}, "clean": {"rev-vdW-DF2": 0.14, "r²SCAN+rVV10": 0.12, "optB88-vdW": 0.08, "RPBE": 0.04}}, "top_above_the_free_molecule_eV": {"covered": {"rev-vdW-DF2": -1.9, "r²SCAN+rVV10": -2.56, "optB88-vdW": -1.97, "RPBE": 3.31, "range": "5.87 eV, 241% of their mean size (0.66 eV without RPBE)", "signs": "differ, but only by RPBE's"}, "clean": {"rev-vdW-DF2": -5.53, "r²SCAN+rVV10": -6.32, "optB88-vdW": -5.47, "RPBE": -1.84}}, "rise_of_the_top_from_the_clean_face_eV": {"rev-vdW-DF2": 3.63, "r²SCAN+rVV10": 3.76, "optB88-vdW": 3.5, "RPBE": 5.15, "range": "1.65 eV, 41% of their mean size (0.26 eV without RPBE)", "signs": "agree"}, "entrance": "PET-MAD pressed the molecule through the layer onto the slab and lifted it off in several ways, and DFT relaxed only the highest point of the lowest one or two, with the height of its centre held and springs that keep its bonds from stretching far, which can raise it. A point whose layer then moved by over 0.8 Å is passed over, so the easiest way in may be lower. It lay 3.9 Å from the slab, and at -0.22 eV against the free molecule in rev-vdW-DF2. So no clear barrier over the gas was seen, but the potential may hide one further in. The layer moved by up to 0.8 Å in that relaxation, so a point further in may lie higher.", "rates": {"about": "By transition-state theory, at kT/h over the highest in free energy of the top and the two sides, with no tunnelling, diffusion or count of equivalent paths. Where two fragments meet, a constant is per site, and is to be multiplied by both coverages. The adsorbate's atoms vibrate harmonically on a rigid slab, with imaginary modes and those under 50 cm⁻¹ raised to that, which understates the entropy of what is loosely bound. They leave out the layer's own vibrations and the entropy of its arrangements. The products apart have no energy here, so no rise to them is counted.", "°C": [200, 300, 400], "forward": {"rev-vdW-DF2_zero_point_change_to_the_top_eV": -0.01, "rev-vdW-DF2_prefactor_over_the_top_at_300_°C_per_s": "2.8e+13", "log10_rate_constant_per_s": {"rev-vdW-DF2": [12.3, 12.5, 12.7], "r²SCAN+rVV10": [12.5, 12.7, 12.8], "optB88-vdW": [12.1, 12.4, 12.6], "RPBE": [13.0, 13.1, 13.1], "range": [0.9, 0.7, 0.5], "range_without_RPBE": [0.4, 0.3, 0.2]}}, "from_the_gas": {"about": "Of an ideal gas that is trapped at every collision, and then either leaves or takes this step, on 15 sites a nm². It assumes a free way to where the path begins, which may be a ready hole in the layer, so the real chance may be orders of magnitude lower.", "collisions_per_site_and_s_at_10_Pa": [4500.0, 4100.0, 3700.0], "log10_chance_per_collision_if_the_way_in_is_free": {"rev-vdW-DF2": [0.0, 0.0, -0.2], "r²SCAN+rVV10": [0.0, 0.0, 0.0], "optB88-vdW": [0.0, 0.0, -0.1], "RPBE": [-50.6, -44.2, -39.7], "range": [50.6, 44.2, 39.7], "range_without_RPBE": [0.0, 0.0, 0.2]}}}, "in_rev-vdW-DF2": {"apart": {"Ru(Me-amd)2(CO)2*": "Ru to 2 Ru; N to 1 Ru (×3); C to 1 Ru (×3); N to 2 Ru; O to 1 Ru"}, "along_the_path": {"before": {"eV_against_the_top_on_the_structures_mesh": -0.06, "parting_Ru1–N21_Å": 2.33, "bonded": "Ru to 3 Ru; N to 1 Ru (×4); C to 1 Ru (×2); O to 1 Ru"}, "top": {"eV_against_the_top_on_the_structures_mesh": 0.0, "parting_Ru1–N21_Å": 2.77, "bonded": "Ru to 3 Ru; N to 1 Ru (×4); C to 1 Ru (×2); O to 1 Ru"}, "after": {"eV_against_the_top_on_the_structures_mesh": -0.23, "parting_Ru1–N21_Å": 3.89, "bonded": "Ru to 5 Ru; N to 1 Ru (×3); C to 1 Ru (×2); N to 2 Ru; O to 1 Ru"}}, "at_the_top": {"bonds_to_the_slab_Å": {"Ru1–Ru(s)": [2.77, 2.97, 3.0], "N6–Ru(s)": [2.07], "C7–Ru(s)": [2.16], "N12–Ru(s)": [2.1], "N21–Ru(s)": [2.19], "N27–Ru(s)": [2.04], "C32–Ru(s)": [1.95], "O33–Ru(s)": [2.31]}, "own_bonds_Å": {"Ru1–N6": 2.06, "C2–N6": 1.47, "N6–C7": 1.41, "C7–C8": 1.5, "Ru1–N12": 2.2, "C7–N12": 1.46, "N12–C13": 1.47, "C17–N21": 1.46, "N21–C22": 1.36, "C22–C23": 1.51, "C22–N27": 1.32, "N27–C28": 1.46, "Ru1–C32": 2.0, "C32–O33": 1.23, "Ru1–C34": 1.85, "C34–O35": 1.17}, "bader_charge_e": -1.01, "bader_charges_e": {"Ru1": 0.81, "C2": 0.32, "N6": -0.98, "C7": 0.53, "C8": 0.03, "N12": -0.98, "C13": 0.32, "C17": 0.32, "N21": -1.06, "C22": 0.99, "C23": 0.01, "N27": -1.12, "C28": 0.33, "C32": 0.56, "O33": -1.13, "C34": 0.89, "O35": -1.13}, "work_function_eV": {"the_layer_alone": 3.98, "with_it": 3.62}, "wavenumbers_cm-1": "85i 73 80 96 108 113 121 132 139 153 158 182 195 201 205 214 230 238 251 252 269 283 285 304 323 340 345 354 361 365 381 415 420 441 455 484 491 505 528 531 537 553 610 611 629 728 806 867 966 999 1005 1011 1029 1066 1074 1078 1085 1088 1091 1108 1117 1141 1150 1170 1278 1321 1349 1350 1378 1382 1387 1389 1410 1417 1418 1421 1430 1432 1432 1438 1443 1450 1454 1459 1492 1508 1905 2882 2902 2904 2914 2917 2937 2941 2959 2965 2985 3001 3015 3016 3033 3035 3046 3053 3081", "to_the_nearest_spectators_Å": ["H5–H(l) 1.86", "H18–H(l) 1.93", "H20–H(l) 1.97"], "structure_Å": "Ru1 0.00 0.00 1.26; C2 -0.88 2.73 2.22; H3 -1.24 2.11 3.06; H4 -1.70 2.91 1.52; H5 -0.53 3.69 2.62; N6 0.20 2.03 1.51; C7 1.54 2.06 1.95; C8 1.93 2.89 3.14; H9 1.59 3.92 3.02; H10 3.02 2.92 3.26; H11 1.49 2.49 4.07; N12 2.00 0.67 1.85; C13 2.61 0.13 3.07; H14 2.82 -0.94 2.94; H15 3.56 0.65 3.32; H16 1.94 0.24 3.94; C17 1.02 -3.10 1.93; H18 1.05 -4.13 2.33; H19 1.36 -2.42 2.72; H20 1.72 -3.03 1.09; N21 -0.30 -2.75 1.42; C22 -1.33 -2.90 2.31; C23 -1.07 -3.26 3.75; H24 -1.78 -2.75 4.41; H25 -0.06 -3.01 4.08; H26 -1.21 -4.35 3.88; N27 -2.57 -2.79 1.89; C28 -3.68 -2.90 2.83; H29 -4.62 -2.86 2.27; H30 -3.66 -3.85 3.39; H31 -3.68 -2.06 3.55; C32 -1.99 0.00 1.10; O33 -2.99 0.17 1.79; C34 -0.39 -0.24 3.05; O35 -0.69 -0.33 4.17; Ru(s) 0.75 -0.68 -1.56; Ru(s) -1.80 -0.53 -0.77; Ru(s) 2.59 0.36 -0.14; Ru(s) 1.30 2.72 -0.10; Ru(s) -0.58 -2.95 -0.74; Ru(s) -3.12 -2.82 -0.09; Ru(s) -4.36 -0.35 0.00; H(l) -0.07 5.21 1.67; H(l) 1.73 -5.45 1.10; H(l) 3.54 -2.50 1.59"}}, "notes": ["Where a top lies below the reactants or the products, the barrier is only the rise to the higher of those.", "In RPBE the reactant lies above the free molecule at this structure, so barriers and rates from that state mean little there."], "doubts": ["Some of these results are doubtful; see the notes after them."], "notes_on_the_results": {"doubts": ["In rev-vdW-DF2 1 of 4 starts of Ru(Me-amd)2(CO)2* on the clean face didn't stay as they were. The lowest of those became Ru(Me-amd)(CO)2* + Me-amd*, 0.19 eV below the given state, which may be short-lived."]}, "run_times": ["a search for a fragment's layers with the learned potential PET-MAD (200 atoms): 6,377 s on 16 vCPUs (Intel Xeon).", "anneals by molecular dynamics, and relaxations with a learned potential, and not DFT (140 atoms): 106 s on one shared H100.", "relaxations with a learned potential, and not DFT (140 atoms): 3 s on one shared H100.", "rev-vdW-DF2 relaxation of a slab in our DFT code, 5 runs (140 atoms): 451 to 869 s each on 16 vCPUs (AMD EPYC, Intel Xeon).", "rev-vdW-DF2 single point on a slab in our DFT code, with a search for lower electronic states, 4 runs (140 to 175 atoms): 63 to 2,259 s each on 16 vCPUs (AMD EPYC, Intel Xeon).", "a search for a fragment's poses with the learned potential PET-MAD (135 atoms): 2,408 s on 16 vCPUs (AMD EPYC).", "a search for a step's saddles with the learned potential PET-MAD, 2 runs (135 to 175 atoms): 2,208 to 2,359 s each on 16 vCPUs (AMD EPYC, Intel Xeon).", "a search for a fragment's poses among spectators with the learned potential PET-MAD (175 atoms): 2,669 s on 16 vCPUs (AMD EPYC).", "rev-vdW-DF2 search for a saddle and its ends in our DFT code, with the learned potential PET-MAD choosing the steps (175 atoms): 4,954 s on 16 vCPUs (Intel Xeon).", "r²SCAN+rVV10 single point on a slab in our DFT code, with a search for lower electronic states, 2 runs (140 to 175 atoms): 306 to 444 s each on 16 vCPUs (AMD EPYC, Intel Xeon).", "optB88-vdW single point on a slab in our DFT code, with a search for lower electronic states, 2 runs (140 to 175 atoms): 193 to 292 s each on 16 vCPUs (Intel Xeon).", "RPBE single point on a slab in our DFT code, with a search for lower electronic states, 2 runs (140 to 175 atoms): 59 to 85 s each on 16 vCPUs (AMD EPYC).", "rev-vdW-DF2 force constants of an adsorbate by finite differences in our DFT code, 6 runs (175 atoms): 1,057 to 4,267 s each on 16 vCPUs (AMD EPYC, Intel Xeon)."]}